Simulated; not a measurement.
{"formula": "Tl2ZnMnBr6", "space_group": "I4", "property": "effective masses", "method": {"name": "r²SCAN+U+rVV10 without spin–orbit coupling or phonons, as the bare bands' conductivity masses, averaged over each edge's carriers at 300 K", "program": "The DFT code and BoltzTraP2 26.3.1", "known_error": "We have no test on magnets, whose masses depend strongly on the functional and the U."}, "notes": ["A carrier's mass is the harmonic mean over directions.", "The distance to the next band is the least at one k-point, among the states within 0.1 eV of the edge.", "The masses are averaged over magnetic domains.", "Spin–orbit coupling on its heavy atoms can change the masses markedly.", "The moments are held in their order, which a real crystal may have lost at 300 K. Another order, even of nearly the same energy, can halve or double a heavy mass.", "These masses can depend strongly on the U, and with the same U two codes differed by a quarter in one of our tests. Real carriers in such a crystal may hop as small polarons, which are left out.", "The remaining notes are on the crystal's structure and ground state.", "In our tests on five chlorides and bromides, the gap in r²SCAN with a U was up to 1.5 eV too narrow.", "r²SCAN+U+rVV10 can choose the wrong magnetic order, or give one to a crystal that really has none."], "caution": "The crystal's structure or ground state is in some doubt; see the notes after the results.", "values": {"electron_mass_mₑ": 0.46, "electron_masses_by_direction_mₑ": {"in the ab plane": 0.45, "along c": 0.49}, "electron_density_of_states_mass_mₑ": 0.45, "effective_density_of_conduction_states_at_300_K_per_cm3": 7.6e+18, "distance_to_the_next_conduction_band_of_its_spin_eV": 0.61, "hole_mass_mₑ": 2.4, "hole_masses_by_direction_mₑ": {"in the ab plane": 2.1, "along c": 3.0}, "hole_density_of_states_mass_mₑ": 2.7, "effective_density_of_valence_states_at_300_K_per_cm3": 1.1e+20, "distance_to_the_next_valence_band_of_its_spin_eV": 0.12}, "structure": {"cell": {"a": 7.064, "c": 11.381}, "sites": [["Tl", "4b", 0, 0.5, 0], ["Zn", "2a", 0, 0, 0.2153], ["Mn", "2a", 0, 0, 0.7279], ["Br", "2a", 0, 0, 0.504], ["Br", "2a", 0, 0, 0.9981], ["Br", "8c", 0.1843, 0.6954, 0.2556]], "relaxed_in": "r²SCAN+U+rVV10 (U = 1.7 eV on Mn)", "starting_structure": "a calculated one from the Alexandria database"}, "ground_state": {"method": "r²SCAN+U+rVV10", "program": "dft", "energy_above_hull_meV_per_atom": 58, "magnetic_order": "antiferromagnetic"}, "notes_on_the_results": {"notes": ["The magnetic cell is twice as large as the crystal's primitive cell. That folds the bands, so the next band can be the same one, brought from another wavevector.", "The remaining notes are on the crystal's structure and ground state.", "The crystal's relaxation moved far from the starting structure.", "The crystal's relaxation began in space group P1 with 10 atoms in the primitive cell, and ended within 0.03 Å of the higher symmetry of space group I4."]}, "run_times": {"this_property": ["r²SCAN+U+rVV10 single point with band energies, 6 runs (20 atoms, 90 k-points, spin-polarised): from 21 s (bands at 7 k-points) to 4.5 min (bands at 320 k-points) on 16 vCPUs, summing to 16 min.", "BoltzTraP2, band interpolation and Boltzmann transport (20 atoms, 10 bands, 583 irreducible k-points): 38 s on 4 vCPUs (AMD EPYC).", "Together these used 4.4 vCPU-hours."]}}